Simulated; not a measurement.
{"formula": "Y2Mo2Si2C", "space_group": "C2/m", "property": "plasma frequency and Fermi velocity", "method": {"name": "r²SCAN", "program": "The DFT code and BoltzTraP2 26.3.1", "known_error": "In our tests on 28 metals, its plasma frequencies missed the measured ones by 13% in the median and were mostly too high, most of all in the magnets Fe and FeSn, at 1.7 and 2.6 times the measured."}, "notes": ["BoltzTraP2 interpolated the bands from 3600 irreducible k-points. The sums over the Fermi surface are at 300 K, without spin–orbit coupling. The plasma frequency is Drude's, unscreened. All electrons are taken to have one mean free path λ, which isn't calculated. Correlations that make electrons heavier are left out."], "values": {"plasma_frequency_eV": 2.35, "rms_fermi_velocity_1e5_m_per_s": 3.89, "resistivity_times_mean_free_path_1e-16_ohm_m2": 39.0, "lowest_plasma_frequency_eV": 1.99, "highest_plasma_frequency_eV": 2.55, "resistivity_times_mean_free_path_along_best_axis_1e-16_ohm_m2": 32.8, "resistivity_times_mean_free_path_along_worst_axis_1e-16_ohm_m2": 55.0}, "structure": {"cell": {"a": 11.093, "b": 3.818, "c": 7.146, "beta": 125.68}, "sites": [["Y", "4i", 0.4252, 0, 0.7044], ["Mo", "4i", 0.206, 0, 0.0833], ["Si", "4i", 0.132, 0, 0.6653], ["C", "2a", 0, 0, 0]], "relaxed_in": "r²SCAN", "starting_structure": "a calculated one, made by putting other elements into a structure from the Materials Project or the Crystallography Open Database and relaxing it with the learned potential PET-OMat"}, "ground_state": {"method": "r²SCAN", "program": "dft", "energy_above_hull_meV_per_atom": 0, "magnetic_order": "none"}, "notes_on_the_results": {"notes": ["The plasma frequency is 2.55 eV at 13° from the normal to the ab plane, 2.46 at 13° from a and 1.99 along b, with a root mean square of 2.35. On their own k-mesh, these sums have 0.25 states per eV and atom at the Fermi level.", "The resistivity times λ is 32.8 × 10⁻¹⁶ Ω m² at 23° from the normal to the ab plane, 35.3 at 2° from [10−1] and 55.0 along b, with a harmonic mean of 39.0."]}, "run_times": {"this_property": ["r²SCAN single point with band energies, 8 runs (7 atoms, 360 k-points): from 8 s (bands at 180 k-points) to 20 s (bands at 1,800 k-points) on 16 vCPUs (AMD EPYC), summing to 1.7 min.", "BoltzTraP2, band interpolation and Boltzmann transport, 3 runs (7 atoms): from 3 s (3 bands, 180 irreducible k-points) to 8 s (4 bands, 1,224 irreducible k-points) on 4 vCPUs (AMD EPYC), summing to 15 s.", "BoltzTraP2, band interpolation and Boltzmann transport (7 atoms, 4 bands, 3,600 irreducible k-points): 60 s on 32 vCPUs (AMD EPYC).", "Together these used 61 vCPU-minutes."]}}